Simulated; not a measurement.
{"formula": "Na4US5", "space_group": "I4/m", "property": "spin–orbit splittings at the band edges", "method": {"name": "r²SCAN with spin–orbit coupling", "program": "dft", "known_error": "In our tests on 11 semiconductors with no atom heavier than tellurium, r²SCAN's split-off energies were typically 5% under the measured ones (in Carrier and Wei, arXiv:cond-mat/0403409), while its gaps are usually too narrow, and its spin splittings have had only one test against measurement (Sakano et al., arXiv:1205.3005)."}, "notes": ["The bands, and so the gap, were made self-consistent with spin–orbit coupling, with no atom moved.", "The crystal has an inversion, which with time reversal keeps every level twofold, so no band's spins are split.", "Coordinates of k are in the reciprocal axes of the conventional cell.", "The remaining notes are on the crystal's structure and ground state.", "With spin–orbit coupling a gap in r²SCAN is usually too narrow, so it needn't be nearer the real one than the gap without."], "structure": {"cell": {"a": 8.969, "c": 5.518}, "sites": [["Na", "8h", 0.1988, 0.4006, 0], ["U", "2a", 0, 0, 0], ["S", "2b", 0, 0, 0.5], ["S", "8h", 0.0836, 0.7326, 0]], "relaxed_in": "r²SCAN", "starting_structure": "a calculated one from the Open Quantum Materials Database"}, "values": {"r²SCAN_gap_without_the_coupling_eV": 1.08, "r²SCAN_gap_with_the_coupling_eV": 0.86, "valence_top_at": "near k = (0.04, 0.71, 0)", "conduction_bottom_at": "zone-boundary point k = (0.5, 0.5, 0.5)", "valence_spin_splitting_meV": 0, "valence_spin_splitting_coefficient_α_eV_Å": 0, "conduction_spin_splitting_meV": 0, "conduction_spin_splitting_coefficient_α_eV_Å": 0}, "ground_state": {"method": "r²SCAN", "program": "dft", "energy_above_hull_meV_per_atom": 31, "magnetic_order": "none"}, "notes_on_the_results": {"notes": ["Without the coupling, neither edge is a threefold level that lies clear of the other bands, so no split-off energy is given.", "The remaining notes are on the crystal's structure and ground state.", "At its size, the gap in r²SCAN is typically 20 to 40% too narrow, by our tests, and can be under half the real one."]}, "run_times": {"this_property": ["r²SCAN+SOC single point with band energies (10 atoms, 45 k-points, with a search for the band edges over many further k-points): 9 s on 16 vCPUs (Intel Xeon)."]}}